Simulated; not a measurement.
{"series": "Ions by the loss of Cl from CHCl2X, in the gas", "what_changes": "the ligand X", "about": "These values are gathered from the members' own records, and the series may have further members that aren't given here. A pair of members is compared in the methods that have both. The methods disagree on it if two put it in opposite orders, each by more than any stated margin, and it's otherwise too close to tell if one is within that margin. Signs are counted likewise. A percentage is null where the mean size is within the margin. Agreement between methods doesn't show that they're right.", "quantities": [{"quantity": "the threshold at 0 K of dissociative attachment, with the electron on what is lost, in eV", "methods_and_checks": ["A threshold is the least energy that an electron has to bring for the parts at rest, with no barrier or resonance calculated, and a negative one means that the step gives out energy. Single points in PySCF, in a triple-zeta basis with diffuse functions (quadruple zeta for CCSD(T)), on ωB97X-D3(BJ) structures, with a shared spin–orbit shift and, unless the value is vertical, zero-point energy. A member may never have been made. Each ion has the lowest form that any start reached. Other isomers weren't searched for, and may lie lower. Thresholds of attachment aren't checked against measurements."], "members": [{"member": "e⁻ + CHFCl2 → CHFCl + Cl⁻ (X = F)", "ωB97M-V": -0.13, "PBE0-D3(BJ)": -0.17, "r²SCAN-D4": -0.29, "B2GP-PLYP-D3(BJ)": -0.2, "CCSD(T)": -0.12}, {"member": "e⁻ + CHCl2Br → CHClBr + Cl⁻ (X = Br)", "ωB97M-V": -0.4, "PBE0-D3(BJ)": -0.43, "r²SCAN-D4": -0.57, "B2GP-PLYP-D3(BJ)": -0.43, "CCSD(T)": -0.38}, {"member": "e⁻ + CHCl2I → CHClI + Cl⁻ (X = I)", "ωB97M-V": -0.43, "PBE0-D3(BJ)": -0.46, "r²SCAN-D4": -0.61, "B2GP-PLYP-D3(BJ)": -0.45, "CCSD(T)": -0.42}], "agreement": {"margin": 0.05, "all methods": {"on_each_member's_sign": {"agree": 3, "disagree": 0}, "on_each_pair's_order": {"agree": 2, "disagree": 0, "too_close_to_tell": 1}}, "PBE0-D3(BJ) against ωB97M-V": {"on_each_member's_sign": {"agree": 3, "disagree": 0}, "on_each_pair's_order": {"agree": 2, "disagree": 0, "too_close_to_tell": 1}, "mean_difference": -0.0333, "mean_absolute_difference_as_percent_of_the_mean_size": 10.4, "mean_absolute_difference_in_changes_between_members_as_percent_of_their_mean_size": 3.3}, "r²SCAN-D4 against ωB97M-V": {"on_each_member's_sign": {"agree": 3, "disagree": 0}, "on_each_pair's_order": {"agree": 2, "disagree": 0, "too_close_to_tell": 1}, "mean_difference": -0.17, "mean_absolute_difference_as_percent_of_the_mean_size": 53.1, "mean_absolute_difference_in_changes_between_members_as_percent_of_their_mean_size": 6.7}, "B2GP-PLYP-D3(BJ) against ωB97M-V": {"on_each_member's_sign": {"agree": 3, "disagree": 0}, "on_each_pair's_order": {"agree": 2, "disagree": 0, "too_close_to_tell": 1}, "mean_difference": -0.04, "mean_absolute_difference_as_percent_of_the_mean_size": 12.5, "mean_absolute_difference_in_changes_between_members_as_percent_of_their_mean_size": 16.7}, "CCSD(T) against ωB97M-V": {"on_each_member's_sign": {"agree": 3, "disagree": 0}, "on_each_pair's_order": {"agree": 2, "disagree": 0, "too_close_to_tell": 1}, "mean_difference": 0.0133, "mean_absolute_difference_as_percent_of_the_mean_size": 4.2, "mean_absolute_difference_in_changes_between_members_as_percent_of_their_mean_size": 3.3}}}, {"quantity": "the threshold at 0 K of dissociative ionisation, in eV", "methods_and_checks": ["A threshold is the least energy that an electron has to bring for the parts at rest, with no barrier or resonance calculated, and a negative one means that the step gives out energy. Single points in PySCF, in a triple-zeta basis with diffuse functions (quadruple zeta for CCSD(T)), on ωB97X-D3(BJ) structures, with a shared spin–orbit shift and, unless the value is vertical, zero-point energy. A member may never have been made. Each ion has the lowest form that any start reached. Other isomers weren't searched for, and may lie lower. The check that follows covers only the members that are marked as within it. On 16 measured thresholds of dissociative ionisation (of halomethanes, three hydrides and three carbonyls), ωB97M-V is off by a mean of 0.25 eV (2.1%), which passes the limit of 3% that was set beforehand, as do its trends."], "members": [{"member": "e⁻ + CHFCl2 → CHFCl⁺ + Cl + 2 e⁻ (X = F)", "note": "It's within the check.", "ωB97M-V": 11.79, "PBE0-D3(BJ)": 11.85, "r²SCAN-D4": 11.81, "B2GP-PLYP-D3(BJ)": 11.72, "CCSD(T)": 11.82}, {"member": "e⁻ + CHCl2Br → CHClBr⁺ + Cl + 2 e⁻ (X = Br)", "note": "It's within the check.", "ωB97M-V": 11.31, "PBE0-D3(BJ)": 11.31, "r²SCAN-D4": 11.22, "B2GP-PLYP-D3(BJ)": 11.21, "CCSD(T)": 11.31}, {"member": "e⁻ + CHCl2I → CHClI⁺ + Cl + 2 e⁻ (X = I)", "note": "It's within the check.", "ωB97M-V": 11.15, "PBE0-D3(BJ)": 11.11, "r²SCAN-D4": 11.0, "B2GP-PLYP-D3(BJ)": 11.0, "CCSD(T)": 11.08}], "agreement": {"margin": 0.05, "all methods": {"on_each_member's_sign": {"agree": 3, "disagree": 0}, "on_each_pair's_order": {"agree": 3, "disagree": 0}}, "PBE0-D3(BJ) against ωB97M-V": {"on_each_member's_sign": {"agree": 3, "disagree": 0}, "on_each_pair's_order": {"agree": 3, "disagree": 0}, "mean_difference": 0.00667, "mean_absolute_difference_as_percent_of_the_mean_size": 0.3, "mean_absolute_difference_in_changes_between_members_as_percent_of_their_mean_size": 15.6}, "r²SCAN-D4 against ωB97M-V": {"on_each_member's_sign": {"agree": 3, "disagree": 0}, "on_each_pair's_order": {"agree": 3, "disagree": 0}, "mean_difference": -0.0733, "mean_absolute_difference_as_percent_of_the_mean_size": 0.8, "mean_absolute_difference_in_changes_between_members_as_percent_of_their_mean_size": 26.6}, "B2GP-PLYP-D3(BJ) against ωB97M-V": {"on_each_member's_sign": {"agree": 3, "disagree": 0}, "on_each_pair's_order": {"agree": 3, "disagree": 0}, "mean_difference": -0.107, "mean_absolute_difference_as_percent_of_the_mean_size": 0.9, "mean_absolute_difference_in_changes_between_members_as_percent_of_their_mean_size": 12.5}, "CCSD(T) against ωB97M-V": {"on_each_member's_sign": {"agree": 3, "disagree": 0}, "on_each_pair's_order": {"agree": 3, "disagree": 0}, "mean_difference": -0.0133, "mean_absolute_difference_as_percent_of_the_mean_size": 0.3, "mean_absolute_difference_in_changes_between_members_as_percent_of_their_mean_size": 15.6}}}, {"quantity": "the threshold at 0 K of dissociative attachment, with the electron on what remains, in eV", "methods_and_checks": ["A threshold is the least energy that an electron has to bring for the parts at rest, with no barrier or resonance calculated, and a negative one means that the step gives out energy. Single points in PySCF, in a triple-zeta basis with diffuse functions (quadruple zeta for CCSD(T)), on ωB97X-D3(BJ) structures, with a shared spin–orbit shift and, unless the value is vertical, zero-point energy. A member may never have been made. Each ion has the lowest form that any start reached. Other isomers weren't searched for, and may lie lower. Thresholds of attachment aren't checked against measurements."], "members": [{"member": "e⁻ + CHFCl2 → CHFCl⁻ + Cl (X = F)", "ωB97M-V": 2.3, "PBE0-D3(BJ)": 2.43, "r²SCAN-D4": 2.35, "B2GP-PLYP-D3(BJ)": 2.27, "CCSD(T)": 2.26}, {"member": "e⁻ + CHCl2Br → CHClBr⁻ + Cl (X = Br)", "ωB97M-V": 1.65, "PBE0-D3(BJ)": 1.73, "r²SCAN-D4": 1.62, "B2GP-PLYP-D3(BJ)": 1.63, "CCSD(T)": 1.57}, {"member": "e⁻ + CHCl2I → CHClI⁻ + Cl (X = I)", "ωB97M-V": 1.5, "PBE0-D3(BJ)": 1.56, "r²SCAN-D4": 1.43, "B2GP-PLYP-D3(BJ)": 1.48, "CCSD(T)": 1.41}], "agreement": {"margin": 0.05, "all methods": {"on_each_member's_sign": {"agree": 3, "disagree": 0}, "on_each_pair's_order": {"agree": 3, "disagree": 0}}, "PBE0-D3(BJ) against ωB97M-V": {"on_each_member's_sign": {"agree": 3, "disagree": 0}, "on_each_pair's_order": {"agree": 3, "disagree": 0}, "mean_difference": 0.09, "mean_absolute_difference_as_percent_of_the_mean_size": 5.0, "mean_absolute_difference_in_changes_between_members_as_percent_of_their_mean_size": 8.8}, "r²SCAN-D4 against ωB97M-V": {"on_each_member's_sign": {"agree": 3, "disagree": 0}, "on_each_pair's_order": {"agree": 3, "disagree": 0}, "mean_difference": -0.0167, "mean_absolute_difference_as_percent_of_the_mean_size": 2.8, "mean_absolute_difference_in_changes_between_members_as_percent_of_their_mean_size": 15.0}, "B2GP-PLYP-D3(BJ) against ωB97M-V": {"on_each_member's_sign": {"agree": 3, "disagree": 0}, "on_each_pair's_order": {"agree": 3, "disagree": 0}, "mean_difference": -0.0233, "mean_absolute_difference_as_percent_of_the_mean_size": 1.3, "mean_absolute_difference_in_changes_between_members_as_percent_of_their_mean_size": 1.2}, "CCSD(T) against ωB97M-V": {"on_each_member's_sign": {"agree": 3, "disagree": 0}, "on_each_pair's_order": {"agree": 3, "disagree": 0}, "mean_difference": -0.07, "mean_absolute_difference_as_percent_of_the_mean_size": 3.9, "mean_absolute_difference_in_changes_between_members_as_percent_of_their_mean_size": 6.3}}}]}